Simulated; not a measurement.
{"formula": "NiSnTaO6", "space_group": "P4_2nm", "property": "magnetic ordering temperature, exchange couplings and magnons", "method": {"name": "r²SCAN+U (U = 2.4 eV on Ni) fit to collinear orders' energies, with a classical Monte Carlo", "program": "The DFT code and UppASD 6.0.2", "known_error": "On oxides and fluorides with a U it was mostly too low, and came within a quarter of the measured ordering temperature for 7 of 9 in our first test but only 1 of 11 in a second, where it gave 0.1 to 2 times the measured one, and it was far too high for a ferromagnetic iodide."}, "notes": ["The couplings are from the energies of collinear orders, with the relaxed crystal held. 14 runs were made, in cells of up to 36 atoms. The k-meshes have 50 to 100 points.", "The Curie–Weiss temperature is much rougher than an ordering temperature, and can have the wrong sign where couplings compete.", "A coupling's neighbours are the number of such pairs that an atom of its first site has, on average.", "With the same couplings, quantum spins S would have mean-field and Curie–Weiss temperatures (S + 1)/S times as large as these classical ones.", "With a U the couplings and magnons may still be too strong. Classical spins order too low, which can hide that in the temperature.", "The values leave out spin–orbit coupling.", "The remaining notes are on the crystal's structure and ground state.", "In our tests on oxides, the gap in r²SCAN with a U missed measured ones by 0.5 eV on average, and was about as often too wide as too narrow.", "r²SCAN+U can choose the wrong magnetic order, or give one to a crystal that really has none."], "caution": "Some of these results are doubtful; see the notes after them.", "values": {"curie_temperature_K": 71, "mean_field_temperature_K": 98, "curie_weiss_temperature_K": 98, "model_keeps_the_order": true, "magnon_bandwidth_meV": 96, "spin_wave_stiffness_meV_Å2": 222, "exchange_stiffness_pJ_per_m": 0.88, "mean_spins_with_what_they_induce_μB": {"Ni": 1.0}, "chief_couplings": [{"pair": "Ni–Ni", "distance_Å": 4.7, "neighbours": 4, "J_meV": 0.48}, {"pair": "Ni–Ni", "distance_Å": 5.64, "neighbours": 4, "J_meV": 5.53}, {"pair": "Ni–Ni", "distance_Å": 5.64, "neighbours": 4, "J_meV": 0.3}]}, "structure": {"cell": {"a": 4.704, "c": 9.103}, "sites": [["Ni", "2a", 0, 0, 0], ["Sn", "2a", 0, 0, 0.3329], ["Ta", "2a", 0, 0, 0.6646], ["O", "4c", 0.1877, 0.1877, 0.8354], ["O", "4c", 0.1951, 0.1951, 0.1599], ["O", "4c", 0.1965, 0.1965, 0.5067]], "relaxed_in": "r²SCAN+U (U = 2.4 eV on Ni)", "starting_structure": "a calculated one from the Alexandria database"}, "ground_state": {"method": "r²SCAN+U", "program": "dft", "energy_above_hull_meV_per_atom": 105, "magnetic_order": "ferromagnetic"}, "notes_on_the_results": {"notes": ["They are fitted to E = −Σ J e·e over pairs of unit vectors, so a positive J favours parallel spins. There are 5 couplings, out to 9.1 Å, which take in those of longer bonds. Of the couplings, 2 are too small to tell from none, and taken as none. The fit has no separate term for 3 bonds within that reach, the shortest at 6.65 Å, so their couplings are either missing or taken in by others. The fit misses the energies by 0.38 meV per spin, where those energies span 24 meV per spin. So large a misfit could hide weak couplings that matter, so the results are rough.", "All of one atom's couplings add up to: Ni +25.3 meV.", "In the model this order is stable against every small turn, so no spiral, canting or other order lies lower.", "The magnons are from linear spin-wave theory without anisotropy. Their stiffness is the geometric mean of three principal values that run from 150 to 480 meV Å²."]}, "run_times": {"this_property": ["r²SCAN+U single point, 2 runs (18 atoms, 100 k-points, spin-polarised): 31 to 48 s each on 4 vCPUs (AMD EPYC).", "r²SCAN+U single point, 12 runs (36 atoms, spin-polarised): from 22 s (50 k-points) to 45 s (54 k-points) on 16 vCPUs (AMD EPYC), summing to 6.5 min.", "UppASD, classical Heisenberg Monte Carlo temperature scan with the model's ground state and spin waves (2 spins and 12 couplings per cell, supercells of some thousands of spins): 18 s on 16 vCPUs (AMD EPYC).", "Together these used 1.9 vCPU-hours."]}}